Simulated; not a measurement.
{"formula": "InGa2Te3", "space_group": "C2/m", "property": "point defect", "of": {"defect": "In vacancy"}, "method": {"name": "HSE06 supercell at one k-point, with the atoms held where r²SCAN+rVV10 left them after a search in PBEsol, and corrected for its size", "program": "VASP 6.6.1, with our DFT code for the band gap and the permittivities, and pydefect 0.10.1 for the correction"}, "notes": ["Charges from +3 to −3 were calculated, in a supercell of 48 atoms whose images lie 10.9 Å apart. There, at one mean-value k-point, away from Γ, VASP relaxed 23 defect structures with PBEsol, and then, with r²SCAN+rVV10, the best at each charge that the defect held. A relaxation stops, often at its first step in the second functional, once it is predicted to gain under 4 meV more in the first or 8 meV in the second, and that gain is counted. One that runs out of steps may have up to 50 meV left. The size correction (after Kumagai and Oba) uses a static permittivity of 8.2 to 12.7 by axis.", "Only the nearest neighbours are listed, so longer bonds may be left out.", "The remaining notes are on the crystal's structure and ground state.", "The gap in r²SCAN+rVV10 is typically 20 to 30% too narrow, by our tests."], "caution": "Some of these results are doubtful; see the notes after them.", "values": {"host_band_gap_eV": 1.61, "stable_charges": [1, 0, -1, -3], "further_charges_may_be_stable": true, "transition_levels": [{"charges": "+1/0", "above_valence_band_eV": 0.1, "below_conduction_band_eV": 1.52}, {"charges": "0/-1", "above_valence_band_eV": 0.19, "below_conduction_band_eV": 1.42}, {"charges": "-1/-3", "above_valence_band_eV": 1.49, "below_conduction_band_eV": 0.12}]}, "structure": {"cell": {"a": 17.896, "b": 4.152, "c": 10.808, "beta": 105.94}, "sites": [["In", "4i", 0.1398, 0, 0.4216], ["Ga", "4i", 0.243, 0, 0.2928], ["Ga", "4i", 0.4387, 0, 0.9159], ["Te", "4i", 0.1509, 0, 0.0534], ["Te", "4i", 0.1604, 0, 0.6903], ["Te", "4i", 0.4665, 0, 0.6842]], "relaxed_in": "r²SCAN+rVV10", "starting_structure": "a calculated one, made by putting other elements into a structure from the Materials Project or the Crystallography Open Database and relaxing it with the learned potential PET-OMat"}, "ground_state": {"method": "r²SCAN+rVV10", "program": "our DFT code", "energy_above_hull_meV_per_atom": 18, "magnetic_order": "none"}, "notes_on_the_results": {"notes": ["VASP then ran HSE06 on six of the defect's structures and on the perfect cell, with the atoms held. Those are the states that were stable in r²SCAN or might become so, and the hybrid hasn't tested any other charge. The valence-band top is the perfect cell's highest level, moved by r²SCAN's step from its k-point to the true top, and the gap of 1.6 eV is HSE06's by our DFT code. These values leave out spin–orbit coupling, which narrows the ground state's gap by 0.06 eV.", "As the Fermi level rises through the gap, the defect's charge goes from +1 to 0, then −1, then −3. (+1/0) lies 0.10 eV above the valence-band top and 1.52 eV below the conduction-band bottom. (0/−1) lies 0.19 eV above the valence-band top and 1.42 eV below the conduction-band bottom. (−1/−3) lies 1.49 eV above the valence-band top and 0.12 eV below the conduction-band bottom. It takes more than one electron at once, but there the charge −2 lies 0.10 eV higher, so near that a negative U isn't shown.", "Counting from the valence-band top, the study from r²SCAN+rVV10's energies, in the same gap, has (0/−1) at 0.07 eV; (−1/−3) at 1.40 eV.", "At a charge of +1, one Te atom nearby moves 1.9 Å towards the site, and then has 2 Ga at 2.73 to 2.83 Å and 1 Te at 2.85 Å. At a charge of 0, with one unpaired electron and 47% of the atoms' spin on two Te, one Te atom nearby moves 1.3 Å towards the site, and then has 2 Ga at 2.69 to 2.73 Å and 1 In at 2.88 Å. At a charge of −1, one Te atom nearby moves 1.3 Å towards the site, and then has 2 Ga at 2.69 to 2.73 Å and 1 In at 2.85 Å. At a charge of −3, one Ga atom nearby moves 1.4 Å towards the site, and then has 6 Te at 3.06 to 3.64 Å and 2 Ga at 3.73 Å.", "That near the conduction-band bottom, and at so high a charge, (−1/−3) may not lie in the gap at all, given the error of the correction for the cell's size.", "The study in r²SCAN has these doubts, which the hybrid hasn't tested. Two or more of the vacancy's holes can bond the anions around it in many ways, and the search began from few of those. In our tests on cations' vacancies a wider one lowered some states by over 1 eV, and changed the stable charges of 25 of 38, mostly by adding a positive one low in the gap. So at the charges that hold that many holes the energy may be too high, and a stable charge or a level may be missing or wrong.", "The charge 0 is stable by only 0.04 eV, which is within this method's error, so it may not be stable at all. The level (+1/0) lies so near the valence-band top that the charge +1 may not be stable."], "on_the_method": {"known_error": "This sort of defect wasn't checked systematically, but donors' levels deeper than 0.1 eV were 0.3 eV from measured ones on average, and anion vacancies' 0.5 eV."}}, "run_times": {"this_property": ["Our DFT code, r²SCAN single point, 2 runs (12 atoms): 10 s (24 k-points) and 35 s (120 k-points) on 4 vCPUs (Intel Xeon).", "Our DFT code, r²SCAN single point with band energies, 4 runs (12 atoms, 24 k-points): from 15 s (bands at 12 k-points) to 30 s (bands at 41 k-points) on 4 vCPUs (Intel Xeon), summing to 86 s.", "Our DFT code, HSE06 single point with band energies (12 atoms, 60 k-points, bands at 6 k-points): 4.6 min on 32 vCPUs (Intel Xeon).", "Our DFT code, r²SCAN single point with band energies (12 atoms, 60 k-points, bands at 4 k-points): 15 s on 4 vCPUs (Intel Xeon 6975P-C).", "Our DFT code, r²SCAN DFPT Γ-point phonons, permittivity and Born charges with their ground state (12 atoms, 60 k-points, further k-points of its own for the field's response): 2.4 min on 16 vCPUs (AMD EPYC).", "pydefect, finite-size charge corrections, 32 runs: 2 to 3 s each on 4 vCPUs, summing to 66 s.", "Its runs, timed or not, include those on the perfect crystal, and the semilocal search for the defect's structures."]}}